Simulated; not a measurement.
{"formula": "Sr3CaMn2O8", "space_group": "P4mm", "property": "magnetic ground state among collinear orders", "method": {"name": "r²SCAN+U (U = 1.7 eV on Mn)", "program": "dft", "known_error": "On oxides and halides with a U in our tests, it told rightly whether a magnet has a net moment or is an antiferromagnet in 158 of 184, missed measured ordered moments by 0.3 μB on average, and gave an order to 10 of 11 that really have none. Its competing phases and elements may have used one too. Put on one zero, their energies agreed within 0.13 meV per atom in nine of ten, but about one magnetic run in fifty ended in another state."}, "notes": ["The moments are spins alone, and a site's is that within a sphere whose radius is about 0.4 of its atom's shortest bond.", "A label such as Mn1 counts that element's sites, in the structure's order.", "In our tests on oxides, the gap in r²SCAN with a U missed measured ones by 0.5 eV on average, and was about as often too wide as too narrow."], "caution": "Some of these results are doubtful; see the notes after them.", "structure": {"cell": {"a": 3.765, "c": 12.336}, "sites": [["Sr", "1a", 0, 0, 0], ["Sr", "1a", 0, 0, 0.292], ["Sr", "1b", 0.5, 0.5, 0.5061], ["Ca", "1b", 0.5, 0.5, 0.7916], ["Mn", "1a", 0, 0, 0.6535], ["Mn", "1b", 0.5, 0.5, 0.1448], ["O", "1a", 0, 0, 0.4952], ["O", "1a", 0, 0, 0.8066], ["O", "1b", 0.5, 0.5, 0.3029], ["O", "1b", 0.5, 0.5, 0.9855], ["O", "2c", 0.5, 0, 0.1457], ["O", "2c", 0.5, 0, 0.6557]], "relaxed_in": "r²SCAN+U (U = 1.7 eV on Mn)", "starting_structure": "a calculated one from the Materials Project"}, "values": {"magnetic_order": "antiferromagnetic", "kind_of_order_is_decided_in_this_method": true, "net_moment_μB_per_formula_unit": 0.0, "site_moments_μB": {"Mn1": [2.53, -2.53], "Mn2": [2.53, -2.53]}, "list_of_orders": [{"order": "the ground state's order (spins opposed in all of the Mn1–Mn1 pairs at 3.78 Å, all of the Mn2–Mn2 pairs at 3.78 Å and half of the Mn1–Mn2 pairs at 6.61 Å)", "energy_meV_per_magnetic_atom": -58}, {"order": "spins opposed in half of the Mn1–Mn1 pairs at 3.78 Å, all of the Mn2–Mn2 pairs at 3.78 Å and half of the Mn1–Mn2 pairs at 6.61 Å", "energy_meV_per_magnetic_atom": -47}, {"order": "spins opposed in all of the Mn1–Mn1 pairs at 3.78 Å, half of the Mn2–Mn2 pairs at 3.78 Å and half of the Mn1–Mn2 pairs at 6.61 Å", "energy_meV_per_magnetic_atom": -45}, {"order": "parallel spins", "energy_meV_per_magnetic_atom": 0}]}, "ground_state": {"method": "r²SCAN+U", "program": "dft", "energy_above_hull_meV_per_atom": 14}, "notes_on_the_results": {"notes": ["By their coarse meshes of k-points, the list's energies can be several meV off.", "Spins are opposed in all of the Mn1–Mn1 pairs at 3.77 Å and in all of the Mn2–Mn2 pairs at 3.77 Å. The spins form alternating (110) layers, 2.7 Å apart. The pairs that O bridges at over 140° are Mn–O–Mn at 3.77 Å (178 to 179°), all opposed.", "This is the lowest state found from 15 collinear starts. The list's distances and energies, per Mn, are from rougher runs with fewer k-points, on the structure relaxed from parallel spins. With the two compared states relaxed and with the full k-points, this state lies 59 meV per Mn below parallel spins. The list leaves out further states, from −34 up."]}}